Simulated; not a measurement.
{"title": "Selective deposition: a molecule's loss from a full layer of Si(nPr)Cl₃ [trichloro(propyl)silane] on bare Mo(110), by heat", "notation": "A star marks what is bound to the surface. Where an atom or a bond is called the face's, it may be the layer's.", "scope": "Only a few sorts of loss were searched, and “the by-product” is whatever leaves the layer. The molecule's going back as it came isn't among them. What a scission leaves on the metal wasn't followed further. No other isomer of what leaves was searched.", "series": [{"series": "Selective deposition: a molecule's loss from a layer of Si(nPr)Cl₃ [trichloro(propyl)silane] on each surface, by heat", "what_changes": "the surface"}, {"series": "Selective deposition: a molecule's loss from a layer of each inhibitor on bare Mo(110), by heat", "what_changes": "the inhibitor"}], "method": {"slab": "The slab was cut from the bulk crystal, with 4 atomic layers. The lowest 2 are held at the bulk's places. Its pattern was then repeated in a wider cell. It carries a layer of SiC₃H₇ and Cl from Si(nPr)Cl₃, held by Si–Mo bonds (Si(nPr)Cl₃ → SiC₃H₇* + 3 Cl*), with 3 in the cell, or 2.0 per nm². Learned potentials proposed that packing, and it's full by our own criterion. For each sort of loss up to three molecules were tried, from the half that the potential finds better held (or the nearest pairs, for a disulfide), and the easiest is given. A weaker one may go sooner, and the last ones later. For this record DFT relaxed all but the 44 held atoms of the slab's 130 (Mo₈₈Si₃C₉H₂₁Cl₉), in a periodic cell of 12.96 by 13.34 Å at 117° (1.54 nm²) that is 30 Å high.", "dft": "Plane-wave PAW DFT, with a cutoff of 510 eV (around which the plane waves fade out), a 2×2 mesh of k-points shifted from Γ by 0.5 and 0.5 of a step, Gaussian smearing of 0.2 eV and a dipole correction. Structures were converged on r²SCAN+rVV10's own forces, to 0.03 eV/Å unless a doubt says otherwise, by our optimiser, in which a learned potential only chooses the next point. Each energy is then a single point with a search for lower electronic states, magnetic ones included. The values in optB88-vdW, rev-vdW-DF2 and RPBE are such single points on r²SCAN+rVV10's structures, and not those methods' own minima or saddles. RPBE has no dispersion term, so can put a state that dispersion binds, as it does a large adsorbed molecule, far too high.", "search_for_reactions": "The sorts of reaction were chosen by rule, from the molecule's groups and the face's sites. Each was searched with the potential PET-MAD (PET-MAD-S 1.6, learned from r²SCAN without spin), with D3(BJ) added, from many conformers at a few sites of each kind, by climbing from half-made bonds and by driving them. DFT followed the likeliest paths of the likeliest sorts, going by their tops and by how firmly their products are held. A product is its own path's, and a lower one may lie at another site. A saddle has a negative curvature in DFT, and was followed down on both sides. No barrier was searched for between the layer and a path's own start. A lower path, or another reaction altogether, may exist.", "warnings": "The optimiser's points go through the program's interface for dynamics, which can warn of a trajectory's energy whenever the search jumps to an unrelated structure. A real change of electronic state at a given structure shows against its single point, and is then listed as a doubt.", "states": "All of these are r²SCAN+rVV10's, unless a key names another method. An atom's number is its place in the cell, and a bonded neighbour is any atom within about 1.3 times the sum of the covalent radii, which at a saddle can be a mere contact. Energies count from the surface before the step, with any arriving gas far away. An imaginary wavenumber is from DFT's curvature along a direction that the optimiser's model gave, so its size is a lower limit. The dipole is the whole cell's, and is positive where its positive end is on top. Lists of vibrations hold the other atoms still, and so can give a smaller imaginary one. Positions are those of the molecule and the atoms that hold it, with the vacuum along +z."}, "known_errors": ["This method's transition states missed our check against measurements: r²SCAN+rVV10 put 18 of 19, mostly of small molecules on silicon and metals, lower against the gas than experiments do, and was off by 0.38 eV on average (76% of their mean size, or 3.7 decades in a rate at 250 °C), and rev-vdW-DF2 by 0.30 eV (59%). A second check judged r²SCAN+rVV10's mean errors by pass marks that we fixed beforehand. Its measurements are mostly of small molecules, and its desorptions mostly of weakly bound ones, near 200 K. The 55 free-energy barriers to desorption from metals were 22% off, mostly too high, which passes, but is no better than guessing one value for all (rev-vdW-DF2 was 30% off, mostly too low, and misses). Without Au and Ag r²SCAN+rVV10's error is 32%, which would miss. The 31 on bare oxides and graphite were 18% off, which passes (rev-vdW-DF2 was 29% off, and misses). The 20 prefactors of desorption were 1.5 decades off, mostly too high, which only just passes, but is no better than guessing one value for all. The 16 free-energy barriers to a first reaction on metals were 26% off, mostly too low, which misses (rev-vdW-DF2 was 26% off, mostly too low, and misses). The 14 free-energy barriers to a layer's decomposition on metals were 51% off, mostly too high, which misses, and is no better than guessing one value for all (rev-vdW-DF2 was 50% off, and misses). The worst was four times too high, in a perfect layer that left its fragments no free site, and 3 more layers gave no value. The 10 chances that a precursor reacts at a collision were 4.2 decades off, too high in 8, which misses, and is no better than guessing one value for all (rev-vdW-DF2 was 4.0 decades off, too high in 8, and misses). About half of those references are our estimates from the dose that saturates a face, whereas the calculation is for its best site. The 12 chances that H₂ or CH₄ reacts at a collision with a metal were 1.6 decades off, too high in 12, which passes (rev-vdW-DF2 was 1.0 decades off, too high in 10, and passes). The 43 full layers' densities were 27% off, which misses. On metals the outcome was right for 42 of 43 molecules that react on heating, and 18 of 27 that leave whole, which misses. Another 5 of its slowest cases hadn't ended. No rate was checked for a precursor of Mo, Ru or Hf, on a native oxide, or for any precursor on a layer.", "Outside the rates, energies are electronic ones, extrapolated to no smearing, with no zero-point, thermal or entropy terms and no spin–orbit coupling. They hold for this slab and coverage, and the slab's size wasn't varied for this case.", "The layer is one small, perfect patch, and its neighbours' rearranging adds noise to every energy. A molecule beside a gap, a step or an earlier loss may go much sooner. One that has made further bonds to the face or to its neighbours, which this layer leaves out, may go much later.", "These are calculated steps on ideal slabs, and no forecast of whether or where a film grows, even where the methods agree. A rule that we built on such steps called 22 of 50 published cases of selective deposition rightly (44%), where always saying “no selectivity” gets 25."], "doubts": ["Some of these results are doubtful; see the notes after them."], "reactions": [{"sort": "Si–C scission", "equation": "C₃H₇Si* → C₃H₇* + Si*", "reacting_bonds": {"where_the_path's_search_began": "with the C brought to a Mo atom bonded to ten Mo and one Si, for the second molecule that was tried", "bonds_to_break": ["Si89–C92"], "pairs_that_the_search_drew_together": ["C92–Mo71"]}, "outcome": "One saddle was found on the path.", "doubts": ["Some of these results are doubtful; see the notes after them."], "values": [{"quantity": "energy of the highest saddle, from the surface before it", "eV": {"r²SCAN+rVV10": 2.07, "optB88-vdW": 1.86, "rev-vdW-DF2": 1.82, "RPBE": 2.24}, "agreement": "The slab's 3 methods with dispersion agree on the sign, and span 0.25 eV, or 12% of r²SCAN+rVV10's value. RPBE, without dispersion, has the same sign as r²SCAN+rVV10."}, {"quantity": "reaction energy with all the products on the surface, from the surface before it", "eV": {"r²SCAN+rVV10": 1.54, "optB88-vdW": 1.38, "rev-vdW-DF2": 1.33, "RPBE": 1.81}, "agreement": "The slab's 3 methods with dispersion agree on the sign, and span 0.21 eV, or 14% of r²SCAN+rVV10's value. RPBE, without dispersion, has the same sign as r²SCAN+rVV10."}], "states": [{"state": "the path's start", "is": "a minimum", "energy_eV": 0.13, "lengths_Å": {"Si89–C92": 1.89, "C92–Mo71": 3.91}, "other_bonds_since_the_reactants": "Mo85–Cl129 formed, and Mo68–Cl129 parted"}, {"state": "the saddle", "is": "a saddle", "energy_eV": 2.07, "lengths_Å": {"Si89–C92": 2.34, "C92–Mo71": 2.42}, "imaginary_wavenumber_per_cm": 313, "bonded_neighbours_Å": {"Mo71": "C92 2.42, Si89 2.49, 10 Mo at 2.63 to 3.16", "Si89": "C92 2.34, Mo75 2.49, Mo71 2.49, Mo76 2.71, Mo84 2.86", "C92": "H98 1.10, H99 1.14, C91 1.54, Si89 2.34, Mo71 2.42"}, "bader_charges_e": {"Mo71": 0.2, "Si89": -0.02, "C92": -0.45}, "work_function_eV": 4.11, "dipole_e_Å": 0.61, "other_bonds_since_the_reactants": "Mo85–Cl129 and Mo88–H99 formed, and Mo68–Cl129 and Mo85–Cl116 parted"}, {"state": "the path's end", "is": "a minimum", "energy_eV": 1.54, "lengths_Å": {"Si89–C92": 3.16, "C92–Mo71": 2.46}, "bonded_neighbours_Å": {"Mo71": "H98 2.15, C92 2.46, Si89 2.56, 10 Mo at 2.61 to 3.21", "Si89": "Mo75 2.41, Mo71 2.56, Mo76 2.71, Mo84 2.84, Si117 2.89", "C92": "H99 1.09, H98 1.13, C91 1.53, Mo88 2.27, Mo71 2.46"}, "bader_charges_e": {"Mo71": 0.25, "Si89": -0.17, "C92": -0.42}, "work_function_eV": 4.17, "dipole_e_Å": 0.56, "other_bonds_since_the_reactants": "Mo71–H98, Mo85–Cl129 and Mo88–C92 formed, and Mo68–Cl129 and Mo85–Cl116 parted"}], "vibrations_at_its_top": {"method": "r²SCAN+rVV10, harmonic, with imaginary wavenumbers written as negative", "moving_atoms": "CH2Si", "zero_point_energy_less_the_reactants_eV": -0.1, "wavenumbers_per_cm": [3018, 2444, 1399, 1121, 977, 725, 636, 386, 300, 247, 179, -230]}, "positions_Å": {"the saddle": "Mo71 8.07 1.68 12.61; Mo75 5.74 3.81 12.54; Mo76 5.42 1.14 12.84; Mo84 8.33 4.32 12.64; Si89 6.84 2.75 14.50; C91 9.42 2.64 16.01; C92 8.91 1.72 14.89; H98 8.43 0.85 15.33; H99 9.84 1.21 14.49", "the path's end": "Mo71 8.11 1.68 12.72; Mo75 5.72 3.81 12.50; Mo76 5.43 1.14 12.81; Mo84 8.33 4.29 12.66; Mo88 10.68 2.15 12.79; Si89 6.69 2.86 14.49; C91 9.70 2.55 15.87; C92 9.58 1.58 14.69; H98 8.54 1.14 14.75; H99 10.17 0.70 14.94; Si117 4.56 4.81 14.43"}, "notes_on_the_results": {"doubts": ["By the path's start, Mo85–Cl129 formed too. The energies include that.", "By the saddle, Mo85–Cl116 parted too. The energies include that."]}}], "rates": {"about": "Rates are by transition-state theory, from each named method's energies on r²SCAN+rVV10's structures, with a value for each temperature. The spread is the range of the methods' logarithms. rev-vdW-DF2 and optB88-vdW are close kin, so their agreement shows little. Gases are ideal, with their translation, rigid rotation, symmetry number and spin. Calculated vibrations are r²SCAN+rVV10's harmonic ones, of the whole molecule and of the surface's light atoms that it engages. A small imaginary one counts as real, and any under 50 cm⁻¹ is raised to that. Estimated vibrations come from a rule of ours, which turns a gas's rigid motions into soft vibrations and is fitted to calculated ones, so their prefactors are only typical ones. On 919 calculated states, most of them outside that fit, it misses the free energy's thermal part by 12% on average (about 13-fold in a rate at 280 °C), and by far more with bulky ligands, so it's shifted to match a like calculated state where there is one. “At once” marks a constant over kT/h, about 10¹³ s⁻¹, where this theory fails and no spread is given. A reaction's rate is how fast an unreacted site is converted for good, if that were its only reaction. A product can fall back until its by-product leaves, or until a further step uses it up, which is assumed to take a second. Only the time that a site spends unreacted is counted, so a rate can exceed that step's. Tunnelling, other conformers and a weakly bound molecule's free gliding are left out, so the spread isn't the whole error. These are single steps on an ideal face, and not rates of growth.", "celsius": [150, 250, 350, 450], "reactions": [{"equation": "C₃H₇Si* → C₃H₇* + Si*", "note": "By r²SCAN+rVV10 at 150 °C its product mostly falls back, so its rate rests on the assumed further step, and would be higher if that is quicker, as when its parts move apart on the metal or one of them desorbs.", "vibrations": "calculated and estimated", "over_its_transition_state": {"log10_prefactor_per_second_at_250_C": 13.3, "arrhenius_activation_energy_eV_at_250_C": {"r²SCAN+rVV10": 2.01, "rev-vdW-DF2": 1.75, "optB88-vdW": 1.8}, "log10_rate_constant_per_second": {"r²SCAN+rVV10": [-10.5, -6.0, -2.9, -0.6], "rev-vdW-DF2": [-7.5, -3.6, -0.8, 1.1], "optB88-vdW": [-8.0, -4.0, -1.2, 0.8], "spread": [3.0, 2.4, 2.1, 1.7]}}, "log10_reverse_rate_constant_per_second": {"r²SCAN+rVV10": [6.6, 7.9, 8.8, 9.5], "rev-vdW-DF2": [7.1, 8.3, 9.1, 9.7], "optB88-vdW": [7.2, 8.4, 9.2, 9.8], "spread": [0.6, 0.5, 0.4, 0.3]}, "log10_rate_of_first_reaching_its_product_per_site_per_second": {"r²SCAN+rVV10": [-10.5, -6.0, -2.9, -0.6], "rev-vdW-DF2": [-7.5, -3.6, -0.8, 1.1], "optB88-vdW": [-8.0, -4.0, -1.2, 0.8], "spread": [3.0, 2.4, 2.1, 1.7]}, "log10_rate_per_site_per_second": {"r²SCAN+rVV10": [-17.2, -13.9, -11.7, -10.1], "rev-vdW-DF2": [-14.6, -11.8, -10.0, -8.6], "optB88-vdW": [-15.3, -12.4, -10.4, -9.0], "spread": [2.6, 2.1, 1.7, 1.5]}}]}, "notes_on_the_results": {"doubts": ["In C₃H₇Si* → C₃H₇* + Si* nothing was followed to the gas. Its products lie where the path ended, which may be far above their lowest places. So the molecule may decompose nearly as fast as it crosses that top."]}, "run_times": ["r²SCAN+rVV10 relaxation, with the learned potential PET-MAD choosing the steps (130 atoms): 225 s on 16 vCPUs (Intel Xeon).", "r²SCAN+rVV10 single point, with a search for lower electronic states, 4 runs (130 atoms): 1,116 to 2,260 s each on 16 vCPUs (AMD EPYC, Intel Xeon).", "search for the step's paths with the learned potential PET-MAD and D3(BJ) (130 atoms): 2,189 s on 32 vCPUs (Intel Xeon).", "r²SCAN+rVV10 search for saddles and their ends in the DFT code, with the learned potential PET-MAD choosing the steps (130 atoms): 6,722 s on 16 vCPUs (Intel Xeon).", "rev-vdW-DF2 single point, with a search for lower electronic states (130 atoms): 553 s on 16 vCPUs (AMD EPYC).", "optB88-vdW single point, with a search for lower electronic states (130 atoms): 647 s on 16 vCPUs (AMD EPYC).", "RPBE single point, with a search for lower electronic states (130 atoms): 717 s on 16 vCPUs (Intel Xeon).", "rev-vdW-DF2 single points on 2 structures in the DFT code, with a search for lower electronic states (130 atoms): 1,788 s on 16 vCPUs (Intel Xeon).", "optB88-vdW single points on 2 structures in the DFT code, with a search for lower electronic states (130 atoms): 1,358 s on 16 vCPUs (Intel Xeon).", "RPBE single points on 2 structures in the DFT code, with a search for lower electronic states (130 atoms): 1,131 s on 16 vCPUs (AMD EPYC).", "r²SCAN+rVV10 force constants by finite differences in the DFT code, 4 runs (130 atoms): 359 to 3,867 s each on 16 vCPUs (AMD EPYC, Intel Xeon)."]}